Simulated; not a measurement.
{"formula": "BaSrMgAs2", "space_group": "Cmc2_1", "property": "electric field gradients and quadrupole couplings", "method": {"name": "r²SCAN+rVV10", "program": "dft", "known_error": "In our tests on 74 crystals, 83 quadrupole couplings of various elements lay typically 10% from the measured ones, and within 25% four times in five, though small ones can be far off."}, "notes": ["The gradients are for atoms at rest. Vzz is the tensor's principal value of largest size. A coupling is the size of eQVzz/h, for the isotope's tabulated quadrupole moment Q (Stone, IAEA, INDC(NDS)-0833, 2021). A site's number counts its element's sites in the structure's order.", "The remaining notes are on the crystal's structure and ground state.", "The gap in r²SCAN+rVV10 is typically 20 to 30% too narrow, by our tests."], "caution": "Some of these results are doubtful; see the notes after them.", "structure": {"cell": {"a": 4.53, "b": 17.522, "c": 7.593}, "sites": [["Ba", "4a", 0, 0.2026, 0], ["Sr", "4a", 0, 0.0322, 0.3169], ["Mg", "4a", 0, 0.4079, 0.1643], ["As", "4a", 0, 0.1644, 0.5801], ["As", "4a", 0, 0.4435, 0.522]], "relaxed_in": "r²SCAN+rVV10", "starting_structure": "a calculated one, made by putting other elements into a structure from the Materials Project or the Crystallography Open Database and relaxing it with the learned potential PET-OMat"}, "values": {"sites": {"Ba": {"Vzz_1e21_V_per_m2": 9.61, "asymmetry": 0.58, "isotope": "137Ba", "quadrupole_coupling_size_MHz": 54.8, "highest_NQR_line_MHz": 28.9}, "Sr": {"Vzz_1e21_V_per_m2": 4.32, "asymmetry": 0.02, "isotope": "87Sr", "quadrupole_coupling_size_MHz": 31.9, "highest_NQR_line_MHz": 5.32}, "Mg": {"Vzz_1e21_V_per_m2": -0.83, "asymmetry": 0.73, "isotope": "25Mg", "quadrupole_coupling_size_MHz": 3.99, "highest_NQR_line_MHz": 1.1}, "As1": {"Vzz_1e21_V_per_m2": -5.38, "asymmetry": 0.02, "Vzz_axis": "at 80° to its shortest bond (to Mg)", "isotope": "75As", "quadrupole_coupling_size_MHz": 40.5, "highest_NQR_line_MHz": 20.2}, "As2": {"Vzz_1e21_V_per_m2": 6.62, "asymmetry": 0.9, "Vzz_axis": "at 36° to its shortest bond (to Mg)", "isotope": "75As", "quadrupole_coupling_size_MHz": 49.8, "highest_NQR_line_MHz": 28.1}}}, "ground_state": {"method": "r²SCAN+rVV10", "program": "dft", "energy_above_hull_meV_per_atom": 0, "magnetic_order": "none"}, "notes_on_the_results": {"notes": ["By Löwdin's projections, As1's p orbital along the axis of Vzz holds 1.46 electrons, and the two across it 1.45 each on average; As2's p orbital along the axis of Vzz holds 1.42 electrons, and the two across it 1.44 each on average. These counts move charge from anions to cations, so they compare only between sites with like neighbours, and to about 0.03 electron. In our tests an imbalance of under 0.2 electron followed the gradient poorly.", "Where the asymmetry is near 1, Vzz's sign and axis say little."]}, "run_times": {"this_property": ["r²SCAN+rVV10 single point with electric field gradients (10 atoms, 160 k-points): 33 s on 4 vCPUs (AMD EPYC).", "r²SCAN+rVV10 single point (10 atoms, 160 k-points): 37 s on 4 vCPUs (AMD EPYC).", "Together these used 4.7 vCPU-minutes."]}}